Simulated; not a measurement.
{"material": "amorphous Si₅₁Ge₂₅Sr₂₄ oxide", "family": "silicate glasses and oxynitrides", "design": {"base": "Si", "second": "Sr", "second_percent": 24, "third": "Ge", "third_percent": 25, "fourth": null, "fourth_percent": 0, "nitrogen": 0}, "nominal_atomic_percent": {"Ge": 9.06, "O": 63.77, "Si": 18.48, "Sr": 8.7}, "method": "One cell of this glass, which learned potentials quenched from the melt and DFT then relaxed. One cell's values scatter about the glass's. Springs kept the hot anions from pairing. So fast a quench leaves more disorder than a real glass has, and the composition may really crystallise or unmix. VASP then calculated the cells in r²SCAN+rVV10 at one k-point, without spin. A cell counts as relaxed if no force is over 0.15 eV/Å. A learned potential proposes how the ions follow a strain or a field, and directions in which it slides are pinned. That can leave one cell's modulus a fifth too high. The moduli are Voigt's averages, an upper bound. Neighbours are counted within 1.32 times the cation's usual distance to its three nearest anions, and their means are over the cations. The mean bond length averages each kind of bond's median. The formation energy is from the elements' crystals and molecules, whose runs had their own cutoff and k-meshes, with no correction. The electrons' responses are plain r²SCAN's. The spectrum is of independent electrons on a finer mesh, with the empty bands raised by HSE06's shift. Tauc's line is fitted where α is 30,000 to 200,000 per cm, and no gap is given where it ends well below the cells' lowest transitions. The index is at 633 nm, from ε∞ in a finite field, with that spectrum's dispersion.", "check_against_measurements": {"summary": "Against measurements on dense films and bulk glasses of oxides and oxynitrides, this method's mean error, and its root-mean-square error in a change, were: density 1% low and 5% (45 cases); Young's modulus 18% low and 21% (29 cases); index 1% high and 3% (34 cases); dielectric constant κ 3% low and 37% (76 cases); Tauc gap 13% low and 23% (31 cases, and 1 with no value). Over amorphous materials of all sorts, they were 1% high and 2% for 50 bond lengths, and 1% high and 13% for 53 coordination numbers. No formation energy or thermal conductivity was compared.", "properties": {"density": {"bar": "met", "least_change_taken_as_resolved": "12%"}, "Young's modulus": {"bar": "missed, with an error in a change of 21% (23% among films), against a bar of 11% and 64% for predicting no change", "least_change_taken_as_resolved": "26%"}, "refractive index": {"bar": "missed, with an error in a change of 4.1% among films, against a bar of 3.5% and 19% for predicting no change", "least_change_taken_as_resolved": "7%"}, "dielectric constant κ": {"bar": "missed, with an error in a change of 37% (45% among films), against a bar of 15% and 90% for predicting no change", "least_change_taken_as_resolved": "45%"}, "Tauc gap": {"bar": "missed, with an error in a change of 23%, against a bar of 9% and 39% for predicting no change", "least_change_taken_as_resolved": "26%"}, "mean bond length": {"bar": "missed, with an error in a change of 2.7% among films, against a bar of 2% and 22% for predicting no change", "least_change_taken_as_resolved": "4%"}, "mean coordination number": {"bar": "missed, with an error in a change of 13% (15% among films), against a bar of 10% and 69% for predicting no change", "least_change_taken_as_resolved": "17%"}}}, "atoms_in_the_cell": {"Ge": 9, "O": 65, "Si": 19, "Sr": 9}, "density_g_per_cm3": 3.236, "youngs_modulus_gpa": 57.866, "mean_coordination": 4.73, "mean_bond_length_angstrom": 2.004, "formation_energy_ev_per_atom": -2.736, "static_dielectric_constant": 6.763, "refractive_index": 1.585, "tauc_gap_ev": 5.433, "bulk_modulus_gpa": 44.255, "shear_modulus_gpa": 22.567, "electronic_dielectric_constant": 2.472, "hse06_gap_between_levels_at_gamma_ev": 4.729, "failures": [], "structure_from_the_learned_potential": {"cubic_cell_side_angstrom": 11.711, "positions_angstrom": {"Ge": [[0.005, 2.919, 2.981], [11.412, 6.912, 11.467], [9.905, 8.065, 8.902], [6.857, 0.065, 1.439], [8.665, 2.687, 1.761], [2.335, 6.361, 3.163], [10.834, 0.145, 10.273], [8.06, 6.774, 6.79], [4.541, 8.62, 3.207]], "O": [[10.088, 2.2, 2.638], [11.292, 1.074, 0.01], [4.821, 9.597, 6.243], [2.895, 8.039, 3.329], [10.842, 4.476, 3.316], [1.111, 2.099, 7.116], [10.856, 10.223, 10.879], [0.776, 6.144, 10.313], [4.029, 6.435, 9.351], [0.383, 8.329, 0.472], [9.884, 6.768, 3.407], [4.093, 4.606, 7.326], [6.695, 7.961, 6.837], [11.293, 8.764, 4.667], [5.123, 8.277, 1.627], [1.03, 3.723, 1.776], [9.318, 0.788, 9.703], [7.367, 6.87, 1.236], [4.079, 7.208, 6.79], [3.589, 3.311, 2.734], [11.26, 5.18, 8.119], [0.761, 1.273, 2.489], [5.626, 11.186, 9.563], [4.389, 1.742, 10.492], [8.637, 8.822, 3.84], [7.531, 1.479, 2.412], [10.746, 5.847, 0.987], [9.94, 9.462, 1.568], [10.895, 0.869, 5.593], [0.694, 2.81, 4.658], [9.965, 7.326, 10.558], [0.6, 10.752, 1.342], [5.845, 2.522, 5.63], [10.457, 3.221, 6.603], [6.878, 1.84, 9.928], [8.691, 2.618, 11.667], [2.835, 5.597, 1.681], [9.411, 7.457, 5.916], [9.353, 9.608, 8.585], [11.244, 2.822, 9.099], [4.284, 0.402, 5.714], [5.209, 1.57, 7.955], [2.355, 10.237, 5.372], [7.429, 5.416, 5.994], [4.494, 10.267, 3.752], [8.895, 3.999, 8.708], [9.598, 11.216, 3.479], [5.456, 7.68, 4.465], [8.674, 6.845, 8.422], [5.982, 7.717, 10.748], [7.922, 0.097, 0.019], [5.095, 5.873, 0.218], [7.388, 10.298, 2.195], [5.283, 0.576, 1.216], [7.793, 4.156, 1.947], [0.648, 6.733, 2.905], [6.349, 5.2, 9.699], [2.178, 0.959, 0.187], [11.579, 7.725, 8.319], [2.056, 2.347, 9.605], [1.947, 6.257, 7.853], [2.518, 5.666, 4.71], [0.363, 0.361, 9.061], [6.927, 0.187, 6.402], [3.09, 3.433, 0.147]], "Si": [[3.597, 6.002, 7.839], [3.901, 10.594, 5.28], [11.25, 9.707, 0.658], [5.627, 1.128, 6.385], [9.91, 8.028, 4.488], [8.901, 10.014, 2.738], [8.194, 1.34, 10.74], [11.024, 5.9, 2.63], [5.967, 7.272, 0.647], [0.554, 6.28, 8.692], [2.626, 3.966, 1.645], [11.61, 2.22, 5.98], [5.316, 6.235, 10.308], [0.797, 1.9, 8.712], [5.471, 1.016, 9.492], [10.35, 3.815, 8.146], [5.266, 8.049, 6.072], [2.89, 2.08, 10.958], [0.805, 0.647, 1.001]], "Sr": [[7.092, 10.149, 8.114], [5.464, 2.953, 1.224], [3.375, 3.396, 5.252], [6.541, 3.834, 7.726], [1.568, 7.942, 5.811], [0.278, 11.035, 4.111], [8.416, 5.272, 10.928], [7.521, 6.028, 3.463], [8.573, 1.144, 4.836]]}}, "structure_relaxed_by_dft": {"cubic_cell_side_angstrom": 11.567, "positions_angstrom": {"Ge": [[11.456, 2.831, 2.916], [11.431, 6.661, 11.46], [10.043, 8.183, 9.062], [6.668, 11.504, 1.301], [8.458, 2.594, 1.695], [2.392, 6.244, 3.195], [10.537, 11.203, 9.83], [8.045, 6.935, 6.832], [4.47, 8.627, 3.125]], "O": [[9.818, 2.111, 2.641], [10.965, 0.644, 11.356], [4.602, 9.546, 6.114], [2.859, 7.961, 3.362], [10.552, 4.331, 3.414], [1.015, 2.012, 6.978], [11.014, 9.686, 10.721], [0.923, 5.984, 10.236], [4.025, 6.446, 9.189], [0.535, 8.004, 0.75], [9.743, 6.671, 3.46], [4.119, 4.513, 7.239], [6.665, 8.109, 6.724], [11.189, 8.756, 4.516], [4.945, 8.278, 1.513], [0.936, 3.803, 1.861], [9.105, 0.661, 9.423], [7.28, 6.908, 1.308], [4.137, 7.116, 6.641], [3.516, 3.223, 2.687], [11.164, 5.185, 8.052], [0.602, 1.279, 2.231], [5.531, 11.066, 9.441], [4.289, 1.773, 10.36], [8.491, 8.715, 3.835], [7.263, 1.404, 2.27], [10.64, 5.657, 1.097], [9.801, 9.185, 1.504], [10.526, 0.854, 5.588], [0.632, 2.591, 4.543], [9.99, 7.148, 10.536], [0.614, 10.509, 1.394], [6.028, 2.419, 5.538], [10.305, 3.304, 6.491], [6.768, 1.873, 9.852], [8.669, 2.532, 11.479], [2.804, 5.549, 1.64], [9.456, 7.53, 5.98], [9.679, 9.862, 8.73], [11.024, 2.736, 8.96], [4.204, 0.531, 5.611], [5.129, 1.615, 7.85], [2.214, 10.289, 5.245], [7.421, 5.551, 6.062], [4.386, 10.287, 3.637], [8.802, 4.137, 8.65], [9.41, 11.078, 3.275], [5.463, 7.716, 4.346], [8.539, 7.401, 8.463], [5.978, 7.775, 10.598], [7.814, 0.009, 11.507], [5.104, 5.876, 0.156], [7.222, 10.032, 2.069], [5.087, 0.416, 1.049], [7.594, 4.086, 1.823], [0.658, 6.499, 3.164], [6.401, 5.321, 9.48], [2.039, 0.84, 0.056], [0.037, 7.725, 8.337], [1.959, 2.249, 9.397], [1.987, 6.19, 7.7], [2.728, 5.517, 4.695], [0.287, 0.195, 8.794], [6.795, 0.018, 6.425], [2.89, 3.356, 0.128]], "Si": [[3.632, 5.939, 7.685], [3.767, 10.595, 5.157], [11.217, 9.376, 0.741], [5.604, 1.086, 6.339], [9.813, 7.986, 4.463], [8.746, 9.808, 2.626], [8.129, 1.28, 10.549], [10.879, 5.742, 2.753], [5.909, 7.297, 0.635], [0.659, 6.22, 8.627], [2.532, 3.918, 1.635], [11.341, 2.173, 5.894], [5.332, 6.294, 10.118], [0.677, 1.754, 8.562], [5.377, 1.044, 9.379], [10.229, 3.84, 8.054], [5.239, 8.074, 5.952], [2.751, 2.013, 10.769], [0.639, 0.497, 0.817]], "Sr": [[7.193, 10.026, 8.277], [5.312, 2.816, 1.108], [3.321, 3.227, 5.231], [6.549, 3.834, 7.621], [1.553, 7.97, 5.731], [0.202, 11.039, 4.011], [8.311, 5.213, 10.943], [7.386, 5.913, 3.477], [8.289, 1.038, 4.718]]}}, "run_times": ["melt and quench on the learned potential PET-MAD-S 1.6 (with VASP's single points, to correct its pressure), 6 runs (97 to 102 atoms): 9,012 to 10,513 s each on 4 vCPUs (AMD EPYC).", "r²SCAN+rVV10 relaxation in VASP, 6 runs (97 to 102 atoms): 497 to 3,884 s each on 16 vCPUs (AMD EPYC, Intel Xeon).", "r²SCAN response to a field in VASP, 4 runs (97 to 102 atoms): 1,805 to 3,450 s each on 16 vCPUs (AMD EPYC).", "r²SCAN+rVV10 force constants in VASP, 4 runs (97 to 102 atoms): 1,348 to 2,225 s each on 16 vCPUs (AMD EPYC, Intel Xeon).", "r²SCAN+rVV10 elastic constants in VASP, 6 runs (97 to 102 atoms): 1,607 to 2,776 s each on 16 vCPUs (AMD EPYC, Intel Xeon).", "HSE06 levels in VASP, 4 runs (97 to 102 atoms): 218 to 269 s each on 16 vCPUs (AMD EPYC, Intel Xeon).", "r²SCAN optical spectrum in VASP, 4 runs (97 to 102 atoms): 637 to 1,315 s each on 16 vCPUs (AMD EPYC)."]}